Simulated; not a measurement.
{"formula": "BaIr3Ge2", "space_group": "P6/mmm", "property": "plasma frequency and Fermi velocity", "method": {"name": "r²SCAN", "program": "The DFT code and BoltzTraP2 26.3.1", "known_error": "In our tests on 28 metals, its plasma frequencies missed the measured ones by 13% in the median and were mostly too high, most of all in the magnets Fe and FeSn, at 1.7 and 2.6 times the measured."}, "notes": ["BoltzTraP2 interpolated the bands from 936 irreducible k-points. The sums over the Fermi surface are at 300 K, without spin–orbit coupling. The plasma frequency is Drude's, unscreened. All electrons are taken to have one mean free path λ, which isn't calculated. Correlations that make electrons heavier are left out."], "structure": {"cell": {"a": 5.829, "c": 3.75}, "sites": [["Ba", "1a", 0, 0, 0], ["Ir", "3g", 0.5, 0, 0.5], ["Ge", "2c", "1/3", "2/3", 0]], "relaxed_in": "r²SCAN", "starting_structure": "a calculated one from the Alexandria database"}, "values": {"plasma_frequency_eV": 5.03, "rms_fermi_velocity_1e5_m_per_s": 7.47, "resistivity_times_mean_free_path_1e-16_ohm_m2": 16.1, "lowest_plasma_frequency_eV": 2.87, "highest_plasma_frequency_eV": 7.71, "resistivity_times_mean_free_path_along_best_axis_1e-16_ohm_m2": 7.6, "resistivity_times_mean_free_path_along_worst_axis_1e-16_ohm_m2": 36.5}, "ground_state": {"method": "r²SCAN", "program": "dft", "energy_above_hull_meV_per_atom": 90, "magnetic_order": "none"}, "notes_on_the_results": {"notes": ["The plasma frequency is 2.87 eV in the ab plane and 7.71 along c, with a root mean square of 5.03. On their own k-mesh, these sums have 0.32 states per eV and atom at the Fermi level.", "The resistivity times λ is 36.5 × 10⁻¹⁶ Ω m² in the ab plane and 7.60 along c, with a harmonic mean of 16.1."]}, "run_times": {"this_property": ["r²SCAN single point with band energies, 5 runs (6 atoms, 539 k-points): from 16 s (bands at 160 k-points) to 45 s (bands at 320 k-points) on 4 vCPUs, summing to 2.7 min.", "r²SCAN single point with band energies, 2 runs (6 atoms, 539 k-points): 6 s (bands at 390 k-points) and 8 s (bands at 936 k-points) on 16 vCPUs (AMD EPYC).", "BoltzTraP2, band interpolation and Boltzmann transport, 4 runs (6 atoms, 5 bands): from 9 s (70 irreducible k-points) to 17 s (936 irreducible k-points) on 4 vCPUs (AMD EPYC), summing to 47 s.", "Together these used 18 vCPU-minutes."]}}